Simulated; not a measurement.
{"formula": "NiCN2", "space_group": "P6_3/mmc", "property": "altermagnetism and spin splitting", "method": {"name": "r²SCAN", "program": "dft", "known_error": "Its classing of a given order agreed with a second analysis for all 137 antiferromagnets in our tests, and r²SCAN overstated the largest splitting by 40% in the one metal that we set against photoemission (Yang et al., arXiv:2405.12575)."}, "notes": ["A mean splitting is over a k-mesh with points where symmetry allows no splitting, which in our tests made it typically 5% too low, and can hide most of a small one.", "The search can miss an order that alternates from cell to cell, which would be no altermagnet. In our tests on 166 altermagnets that such a search had put below all other sorts of order, a missed one cut that lead by over 25% in a quarter of them, and lay below the altermagnet in two.", "The remaining notes are on the crystal's structure and ground state.", "A non-collinear magnetic order, of which none was calculated, may be lower.", "r²SCAN can choose the wrong magnetic order, or give one to a crystal that really has none."], "caution": "The crystal's structure or ground state is in some doubt; see the notes after the results.", "structure": {"cell": {"a": 3.13, "c": 9.236}, "sites": [["Ni", "2a", 0, 0, 0], ["C", "2c", "1/3", "2/3", 0.25], ["N", "4f", "1/3", "2/3", 0.1172]], "relaxed_in": "r²SCAN", "starting_structure": "a measured one from the Crystallography Open Database"}, "values": {"is_altermagnet": true, "largest_spin_moment_within_a_sphere_μB": 1.48, "wave_type": "g", "mean_splitting_in_the_top_1_eV_of_filled_states_eV": 0.049, "mean_splitting_in_the_bottom_1_eV_of_empty_states_eV": 0.027, "largest_splitting_in_those_filled_states_eV": 0.348, "is_clearly_below_other_sorts_of_order": true, "best_other_order_less_best_altermagnet_meV_per_magnetic_atom": 20}, "ground_state": {"method": "r²SCAN", "program": "dft", "energy_above_hull_meV_per_atom": 48, "magnetic_order": "antiferromagnetic"}, "notes_on_the_results": {"notes": ["In the calculated order, spins are parallel out to 3.13 Å, and opposed in all of the Ni–Ni pairs at 4.62 Å and in none at 5.42 Å. The real crystal's pattern can be another.", "It is an altermagnet, of g-wave type. No translation or inversion takes one spin's atoms to the other's, but a sixfold screw rotation does. So the two spins' bands are split, with a sign that changes across four surfaces through Γ. Of the orders that were searched, the best that isn't an altermagnet lies 20 meV per Ni higher. That compares the best order of each sort on the structure and k-points of the search's rougher runs, and so leaves out what each gains by relaxing. Some planes of its magnetic atoms lie 4.6 Å apart, and with the spins reversed in every other period across those it would be no altermagnet. With no atom moved, that order lies 73 meV per Ni higher. The energy that is given for the best other order counts that one too.", "The splittings leave out spin–orbit coupling, and are between each band and the same band of the other spin at its k-point. The largest splitting found in the top 1 eV of the filled states is 0.35 eV, between −0.90 and −0.55 eV from the valence top, at a point near k = (0.38, 0, 0.2). Bands are paired in order of energy, which understates a splitting where they cross. Here k is in the reciprocal axes of the conventional cell.", "The remaining notes are on the crystal's structure and ground state.", "Without a U, the gap in r²SCAN of a compound with moments on an open d shell can be several times too narrow."]}, "run_times": {"this_property": ["r²SCAN single point, 2 runs (spin-polarised): 6 s (8 atoms, 256 k-points) and 13 s (16 atoms, 128 k-points) on 4 vCPUs (AMD EPYC)."]}}